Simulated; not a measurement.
{"formula": "Na2LiCrF6", "space_group": "P2_1/c", "property": "electric field gradients and quadrupole couplings", "method": {"name": "r²SCAN+U (U = 1 eV on Cr)", "program": "dft", "known_error": "In our tests on 74 crystals, none a known magnet or with a U, 83 quadrupole couplings lay typically 10% from the measured ones, but small ones can be far off, and in four salts with nearly degenerate d orbitals Fe's Mössbauer splittings were mostly 1.6 to 3 times too large."}, "notes": ["The gradients are for atoms at rest. Vzz is the tensor's principal value of largest size. A coupling is the size of eQVzz/h, for the isotope's tabulated quadrupole moment Q (Stone, IAEA, INDC(NDS)-0833, 2021). A site's number counts its element's sites in the structure's order.", "The gradients are those of the magnetic state, whose order, uneven filling of the orbitals or slight distortion can give a site a gradient or an asymmetry that the structure's symmetry forbids. Where it makes a site's atoms differ, the largest is given. An NQR line leaves out the hyperfine field of that order, which would split it.", "The remaining notes are on the crystal's structure and ground state.", "In our tests on five chlorides and bromides, the gap in r²SCAN with a U was up to 1.5 eV too narrow. We have tested no fluoride, whose gap may be several eV too narrow.", "r²SCAN+U can choose the wrong magnetic order, or give one to a crystal that really has none."], "caution": "Some of these results are doubtful; see the notes after them.", "values": {"sites": {"Na": {"Vzz_1e21_V_per_m2": -0.58, "asymmetry": 0.31, "Vzz_axis": "at 61° to its shortest bond (to F)", "isotope": "23Na", "quadrupole_coupling_size_MHz": 1.45, "highest_NQR_line_MHz": 0.737}, "Li": {"Vzz_1e21_V_per_m2": 0.016, "asymmetry": 0.84, "isotope": "7Li", "quadrupole_coupling_size_MHz": 0.015, "highest_NQR_line_MHz": 0.008}, "Cr": {"Vzz_1e21_V_per_m2": -0.18, "asymmetry": 0.81, "isotope": "53Cr", "quadrupole_coupling_size_MHz": 0.652, "highest_NQR_line_MHz": 0.36}, "F1": {"Vzz_1e21_V_per_m2": 7.74, "asymmetry": 0.07}, "F2": {"Vzz_1e21_V_per_m2": 7.84, "asymmetry": 0.07}, "F3": {"Vzz_1e21_V_per_m2": 7.8, "asymmetry": 0.1}}}, "structure": {"cell": {"a": 5.289, "b": 5.463, "c": 9.198, "beta": 124.75}, "sites": [["Na", "4e", 0.2336, 0.0563, 0.7488], ["Li", "2a", 0, 0, 0], ["Cr", "2d", 0.5, 0, 0.5], ["F", "4e", 0.161, 0.196, 0.4526], ["F", "4e", 0.2573, 0.7117, 0.4487], ["F", "4e", 0.3518, 0.03, 0.2567]], "relaxed_in": "r²SCAN+U (U = 1 eV on Cr)", "starting_structure": "a calculated one from the Alexandria database"}, "ground_state": {"method": "r²SCAN+U", "program": "dft", "energy_above_hull_meV_per_atom": 2, "magnetic_order": "ferromagnetic", "kind_of_order_is_decided_in_this_method": false}, "notes_on_the_results": {"notes": ["Where the asymmetry is near 1, Vzz's sign and axis say little.", "The remaining notes are on the crystal's structure and ground state.", "Learned potentials relaxed some other structures of this formula and put them higher, and DFT didn't calculate them, so one may still be lower.", "The magnetic order is undecided, since the lowest states are too close to rank with confidence.", "The gap depends on the order: in r²SCAN+U and on the same k-points, another state, with opposed spins and no net moment, has a gap that is 0.08 eV wider."]}, "run_times": {"this_property": ["r²SCAN+U single point with electric field gradients (20 atoms, 200 k-points, spin-polarised): 30 s on 16 vCPUs (Intel Xeon)."]}}